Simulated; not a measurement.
{"formula": "ScMgNiRh", "space_group": "P4mm", "property": "relaxed structure and formation energy", "method": {"name": "r²SCAN", "program": "dft", "known_error": "On alloys and other crystals with few anions or none in our tests, it missed measured formation enthalpies by 0.05 eV per atom and volumes by 1.5% on average. Its competing phases and elements may have used any of our builds. Put on one zero, their energies agreed within 0.13 meV per atom in nine of ten, but about one magnetic run in fifty ended in another state."}, "notes": ["A learned potential took the relaxation's first steps, and DFT finished it. No distortion of lower symmetry was looked for, except any that an order of spins or orbitals brings, so the crystal may be unstable against one.", "The hull is built from a list of measured and predicted phases of these elements, in the same method. Most of those were relaxed by a learned potential and then loosely by DFT, which in a few left the potential's cell as it was.", "In our tests the cohesive energies of 22 transition metals missed by 0.4 eV per atom on average, and a compound carries its elements' errors in proportion.", "The states at the Fermi level are averaged over about 0.1 eV.", "Our list of phases has no other structure of this formula, so none was compared."], "structure": {"cell": {"a": 3.161, "c": 6.076}, "sites": [["Sc", "1a", 0, 0, 0], ["Mg", "1a", 0, 0, 0.4948], ["Ni", "1b", 0.5, 0.5, 0.2513], ["Rh", "1b", 0.5, 0.5, 0.7466]], "relaxed_in": "r²SCAN", "before_relaxation": {"source": "a calculated one from the Alexandria database", "space_group": "P4mm", "cell": {"a": 3.202, "c": 6.076}, "sites": [["Sc", "1a", 0, 0, 0], ["Mg", "1a", 0, 0, 0.494], ["Ni", "1b", 0.5, 0.5, 0.2491], ["Rh", "1b", 0.5, 0.5, 0.7468]]}}, "values": {"formation_energy_eV_per_atom": -0.575, "energy_above_hull_meV_per_atom": 65, "cohesive_energy_eV_per_atom": 4.53, "band_gap_eV": 0.0, "states_at_fermi_level_per_eV_per_atom": 0.3, "unenhanced_sommerfeld_coefficient_mJ_per_K2_per_mol_of_atoms": 0.7, "density_g_per_cm3": 6.32, "volume_Å3_per_atom": 15.18, "magnetic_order": "none", "dimensions_of_bonding": 3, "is_polar": true, "nearest_neighbours_Å": {"Mg–Ni": 2.68, "Mg–Rh": 2.71, "Sc–Ni": 2.71}, "neighbours": {"Sc": "4 Ni at 2.71 Å, 4 Rh at 2.71 Å, 2 Mg at 3.01 and 3.07 Å and 4 Sc at 3.16 Å", "Mg": "4 Ni at 2.68 Å, 4 Rh at 2.71 Å, 2 Sc at 3.01 and 3.07 Å and 4 Mg at 3.16 Å", "Ni": "4 Mg at 2.68 Å, 4 Sc at 2.71 Å, 2 Rh at 3.01 and 3.07 Å and 4 Ni at 3.16 Å", "Rh": "4 Mg at 2.71 Å, 4 Sc at 2.71 Å, 2 Ni at 3.01 and 3.07 Å and 4 Rh at 3.16 Å"}, "lowest_mixture_of_other_formulas": [{"formula": "Sc5MgRh6", "space_group": "Immm", "share_of_atoms": 0.439, "formation_energy_eV_per_atom": -1.013, "structure_is_from": "Alexandria"}, {"formula": "ScMgNi4", "space_group": "F-43m", "share_of_atoms": 0.375, "formation_energy_eV_per_atom": -0.381, "structure_is_by_analogy": true}, {"formula": "Mg44Rh7", "space_group": "F-43m", "share_of_atoms": 0.172, "formation_energy_eV_per_atom": -0.228, "structure_is_from": "the Materials Project"}, {"formula": "Sc2MgRh3", "space_group": "P-3m1", "share_of_atoms": 0.013, "formation_energy_eV_per_atom": -0.94, "structure_is_by_analogy": true}], "energy_above_that_mixture_meV_per_atom": 65}, "notes_on_the_results": {"notes": ["The formation energy is relative to hcp Sc (ferromagnetic in r²SCAN, unlike the real metal; the moments lower that metal by about 40 meV per Sc atom), hcp Mg, ferromagnetic fcc Ni and fcc Rh.", "No lower state came from starting with parallel or opposed spins.", "Its electrons could fill whole bands, but these overlap the next by at least 0.72 eV."]}, "run_times": {"relaxation_and_ground_state": ["The learned potential PET-OMat, first guess at the structure, which DFT may not use (4 atoms): 9 s on 4 vCPUs (AMD EPYC).", "r²SCAN single point, 9 runs: from 9 s (4 atoms, 512 k-points, light settings) to 48 s (8 atoms, 256 k-points, spin-polarised, light settings) on 4 vCPUs (Intel Xeon), summing to 3.8 min.", "r²SCAN relaxation (4 atoms, 576 k-points, 6 steps): 19 s on 4 vCPUs (Intel Xeon).", "r²SCAN relaxation (4 atoms, 3,388 k-points, 5 steps): 34 s on 16 vCPUs (Intel Xeon).", "r²SCAN single point with band energies (4 atoms, 810 k-points, bands at 325 k-points): 24 s on 4 vCPUs (Intel Xeon).", "Together these used 28 vCPU-minutes."]}}